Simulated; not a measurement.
{"series": "CF2C(O)CHC(CF)O* → CC(O)CHC(CF2)O* + F*, on the clean faces of conductors", "what_changes": "the face", "about": "These values are gathered from the members' own records, and the series may have further members that aren't given here. A pair of members is compared in the methods that have both. The methods disagree on it if two put it in opposite orders, each by more than any stated margin, and it's otherwise too close to tell if one is within that margin. Signs are counted likewise. A percentage is null where the mean size is within the margin. Agreement between methods doesn't show that they're right.", "quantities": [{"quantity": "the reaction's energy, in eV", "methods_and_checks": ["Plane-wave PAW DFT. rev-vdW-DF2 made the structures and vibrations, from starts that learned potentials proposed, and r²SCAN+rVV10, optB88-vdW and RPBE are single points on those structures. optB88-vdW is close kin to rev-vdW-DF2, so their agreement shows little, and RPBE has no dispersion, so it binds large fragments too weakly. A star marks what is adsorbed. Each fragment is alone in its cell on a clean face, where a film that grows is crowded and rough. Energies are electronic, with no zero-point energy unless they say so. Against 9 binding energies of H, O and small molecules on Ru, Rh and Ir, derived from measurements, the mean absolute error was 0.33 eV (29% of the mean size) in rev-vdW-DF2, 0.49 (43%) in r²SCAN+rVV10, 0.33 (29%) in optB88-vdW and 0.29 (25%) in RPBE. In rev-vdW-DF2, all of them were too strong. RPBE's error is mostly that of NH₃ and two alkanes, which it binds too weakly or not at all. In rev-vdW-DF2, 7 differences between them of over 0.2 eV (0.61 on average) were 25% off, and 100% had the right sign. So rev-vdW-DF2 missed our pass mark (0.2 eV and 25%, with differences under 50% off and 85% right in sign). Trends between faces are barely tested. No measured case had a halogen, a precursor or a large ligand, or was on Mo or a compound."], "members": [{"member": "Cu(111)", "rev-vdW-DF2": -0.28, "r²SCAN+rVV10": -0.49, "optB88-vdW": -0.3, "RPBE": -0.17}, {"member": "η₂-CuAl(001)", "rev-vdW-DF2": -2.48, "r²SCAN+rVV10": -2.61, "optB88-vdW": -2.48, "RPBE": -2.77}, {"member": "θ-CuAl₂(101)", "rev-vdW-DF2": -2.23, "r²SCAN+rVV10": -2.35, "optB88-vdW": -2.3, "RPBE": -2.06}], "agreement": {"margin": 0.05, "all methods but RPBE": {"on_each_member's_sign": {"agree": 3, "disagree": 0}, "on_each_pair's_order": {"agree": 3, "disagree": 0}}, "all methods": {"on_each_member's_sign": {"agree": 3, "disagree": 0}, "on_each_pair's_order": {"agree": 3, "disagree": 0}}, "r²SCAN+rVV10 against rev-vdW-DF2": {"on_each_member's_sign": {"agree": 3, "disagree": 0}, "on_each_pair's_order": {"agree": 3, "disagree": 0}, "mean_difference": -0.153, "mean_absolute_difference_as_percent_of_the_mean_size": 9.2, "mean_absolute_difference_in_changes_between_members_as_percent_of_their_mean_size": 4.1}, "optB88-vdW against rev-vdW-DF2": {"on_each_member's_sign": {"agree": 3, "disagree": 0}, "on_each_pair's_order": {"agree": 3, "disagree": 0}, "mean_difference": -0.03, "mean_absolute_difference_as_percent_of_the_mean_size": 1.8, "mean_absolute_difference_in_changes_between_members_as_percent_of_their_mean_size": 3.2}, "RPBE against rev-vdW-DF2": {"on_each_member's_sign": {"agree": 3, "disagree": 0}, "on_each_pair's_order": {"agree": 3, "disagree": 0}, "mean_difference": -0.00333, "mean_absolute_difference_as_percent_of_the_mean_size": 11.4, "mean_absolute_difference_in_changes_between_members_as_percent_of_their_mean_size": 20.9}}}, {"quantity": "the barrier, as the rise from the reactants to the highest of them, the top and the products, in eV", "methods_and_checks": ["Plane-wave PAW DFT. rev-vdW-DF2 made the structures and vibrations, from starts that learned potentials proposed, and r²SCAN+rVV10, optB88-vdW and RPBE are single points on those structures. optB88-vdW is close kin to rev-vdW-DF2, so their agreement shows little, and RPBE has no dispersion, so it binds large fragments too weakly. A star marks what is adsorbed. Each fragment is alone in its cell on a clean face, where a film that grows is crowded and rough. Energies are electronic, with no zero-point energy unless they say so. Against 15 barriers of small molecules on Ru, Rh, Ir and NiAl, derived from measurements (three are those of functionals that match molecular beams, one of them RPBE), the mean absolute error was 0.41 eV (46% of the mean size) in rev-vdW-DF2, 0.50 (55%) in r²SCAN+rVV10, 0.35 (39%) in optB88-vdW and 0.16 (18%) in RPBE. On average rev-vdW-DF2 put the 7 from the gas 0.56 eV (77%) too low, the 5 splittings on the surface 0.29 eV (31%) too low and the 3 recombinations 0.28 eV (22%) too high. In rev-vdW-DF2, 29 differences between them of over 0.2 eV (0.87 on average) were 58% off, and 86% had the right sign. So rev-vdW-DF2 missed our pass mark (0.2 eV and 25%, with differences under 50% off and 85% right in sign). RPBE met it. Trends between faces are barely tested. No measured case had a halogen, a precursor or a large ligand, or was on Mo or a silicide."], "members": [{"member": "Cu(111)", "rev-vdW-DF2": 0.65, "r²SCAN+rVV10": 0.6, "optB88-vdW": 0.61, "RPBE": 0.65}, {"member": "η₂-CuAl(001)", "rev-vdW-DF2": 0.4, "r²SCAN+rVV10": 0.4, "optB88-vdW": 0.42, "RPBE": 0.37}, {"member": "θ-CuAl₂(101)", "rev-vdW-DF2": 0.18, "r²SCAN+rVV10": 0.39, "optB88-vdW": 0.12, "RPBE": 0.28}], "agreement": {"margin": 0.05, "all methods but RPBE": {"on_each_member's_sign": {"agree": 3, "disagree": 0}, "on_each_pair's_order": {"agree": 2, "disagree": 0, "too_close_to_tell": 1}}, "all methods": {"on_each_member's_sign": {"agree": 3, "disagree": 0}, "on_each_pair's_order": {"agree": 2, "disagree": 0, "too_close_to_tell": 1}}, "r²SCAN+rVV10 against rev-vdW-DF2": {"on_each_member's_sign": {"agree": 3, "disagree": 0}, "on_each_pair's_order": {"agree": 2, "disagree": 0, "too_close_to_tell": 1}, "mean_difference": 0.0533, "mean_absolute_difference_as_percent_of_the_mean_size": 21.1, "mean_absolute_difference_in_changes_between_members_as_percent_of_their_mean_size": 55.3}, "optB88-vdW against rev-vdW-DF2": {"on_each_member's_sign": {"agree": 3, "disagree": 0}, "on_each_pair's_order": {"agree": 3, "disagree": 0}, "mean_difference": -0.0267, "mean_absolute_difference_as_percent_of_the_mean_size": 9.8, "mean_absolute_difference_in_changes_between_members_as_percent_of_their_mean_size": 17.0}, "RPBE against rev-vdW-DF2": {"on_each_member's_sign": {"agree": 3, "disagree": 0}, "on_each_pair's_order": {"agree": 3, "disagree": 0}, "mean_difference": 0.0233, "mean_absolute_difference_as_percent_of_the_mean_size": 10.6, "mean_absolute_difference_in_changes_between_members_as_percent_of_their_mean_size": 27.7}}}]}